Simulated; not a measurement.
{"formula": "Mo6Fe7", "space_group": "R-3m", "property": "a calculation that gave no result", "of": {"calculation": "magnetocrystalline anisotropy", "settings": {"functional": "r2SCAN", "self-consistent": false}}, "method": {"name": "magnetocrystalline anisotropy, for the crystal as relaxed in r²SCAN", "program": "dft"}, "notes": ["The remaining notes are on the crystal's structure and ground state.", "r²SCAN puts the magnetic metals Cr, Fe and Co too low in energy beside many of their compounds, so one that has been made can seem unstable, most of all where that element is among its competing phases.", "r²SCAN can give a metal moments that are too large, or that the real one lacks, and can choose the wrong order."], "structure": {"cell": {"a": 4.793, "c": 26.052}, "sites": [["Mo", "6c", 0, 0, 0.1682], ["Mo", "6c", 0, 0, 0.3499], ["Mo", "6c", 0, 0, 0.4537], ["Fe", "3a", 0, 0, 0], ["Fe", "18h", 0.1656, 0.8344, 0.7429]], "relaxed_in": "r²SCAN", "starting_structure": "a calculated one from the Materials Project"}, "ground_state": {"method": "r²SCAN", "program": "dft", "energy_above_hull_meV_per_atom": 129, "magnetic_order": "antiferromagnetic"}, "notes_on_the_results": {"notes": ["The anisotropy is not settled, since the spins' response to spin–orbit coupling comes out unstable. An unstable response may be the method's fault, or the calculated collinear order may be no minimum."]}, "run_times": {"this_calculation": ["r²SCAN single point with force-theorem magnetic anisotropy, stopped by an error, 3 runs (26 atoms, 128 k-points, spin-polarised): 90 s to 5.7 min each on 16 vCPUs (AMD EPYC), summing to 9.5 min."]}}